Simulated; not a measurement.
{"formula": "Rb2PbSn2S4", "space_group": "C2/m", "property": "orbital make-up of the electronic states", "method": {"name": "r²SCAN+rVV10, with Löwdin's projections of the states", "program": "our DFT code", "known_error": "In our tests on 61 crystals, our DFT code and VASP agreed within 0.05 eV on a centre and 1 point on a share nine times in ten, but another choice of orbitals often changes a share by 10 to 60% of itself, and typically moves a centre by 0.1 eV, or by 0.3 for an early metal's d and 0.7 for a metal's p."}, "notes": ["Our DFT code projects the states on free atoms' orbitals, made orthogonal by Löwdin's method, and our own script averages over energy, so counts and shares are approximate.", "A shell's centre is the mean energy of the middle 80% of its filled states, over all its element's atoms, and its marks are the means around their 10% and 90% points. Its count includes its share of the bonds, so a formally empty shell has one too.", "Energies are from the valence-band top, and states are counted down to −17 eV. A shell may have gaps between its marks, so its centre is a mean and needn't be a level. Weight in a distant band can pull a mark far out, and the centre too.", "The shares of the highest filled and the lowest empty state are means over any states that are degenerate with them. Those within 0.3 eV can differ, since a flatter band nearby can outweigh that state.", "The rest of the states lies in shells that aren't named, such as most elements' outer s, or in no orbital, as between the atoms. Most metals' empty p shells aren't projected on, so their neighbours' counts and shares take in part of that weight.", "These states are calculated without spin–orbit coupling, which would split Pb 6p, Rb 4p and Sn 5p."], "caution": "The crystal's structure or ground state is in some doubt; see the notes after the results.", "values": {"filled_shells": {"Rb 4p": {"electrons_per_atom": 6.0, "centre_eV": -11.83, "lower_mark_eV": -12.2, "upper_mark_eV": -11.6}, "Pb 6s": {"electrons_per_atom": 2.0, "centre_eV": -7.47, "lower_mark_eV": -9.6, "upper_mark_eV": -1.4}, "Pb 6p": {"electrons_per_atom": 1.5, "centre_eV": null, "lower_mark_eV": null, "upper_mark_eV": -2.5}, "Sn 5s": {"electrons_per_atom": 1.6, "centre_eV": -6.41, "lower_mark_eV": -11.2, "upper_mark_eV": -0.8}, "Sn 5p": {"electrons_per_atom": 2.0, "centre_eV": null, "lower_mark_eV": null, "upper_mark_eV": -1.4}, "S 3p": {"electrons_per_atom": 4.8, "centre_eV": -2.83, "lower_mark_eV": -5.4, "upper_mark_eV": -1.4}}, "shares_within_0.3_eV_of_the_valence_band_top_percent": {"S 3p": 50, "Sn 5s": 30, "Sn 5p": 11, "Pb 6p": 1, "the rest": 7}, "shares_within_0.3_eV_of_the_conduction_band_bottom_percent": {"Sn 5p": 41, "Pb 6p": 14, "S 3p": 11, "Sn 5s": 8, "the rest": 26}, "shares_of_the_highest_filled_state_percent": {"S 3p": 52, "Sn 5s": 32, "Sn 5p": 11, "Pb 6p": 1, "the rest": 5}, "shares_of_the_lowest_empty_state_percent": {"Sn 5p": 51, "Sn 5s": 8, "Pb 6p": 7, "S 3p": 6, "the rest": 27}}, "structure": {"cell": {"a": 17.424, "b": 4.057, "c": 8.5, "beta": 118.74}, "sites": [["Rb", "4i", 0.1126, 0, 0.5299], ["Pb", "2a", 0, 0, 0], ["Sn", "4i", 0.3027, 0, 0.943], ["S", "4i", 0.1891, 0, 0.2497], ["S", "4i", 0.4543, 0, 0.205]], "relaxed_in": "r²SCAN+rVV10", "starting_structure": "a calculated one from the Alexandria database"}, "ground_state": {"method": "r²SCAN+rVV10", "program": "our DFT code", "energy_above_hull_meV_per_atom": 44, "magnetic_order": "none"}, "notes_on_the_results": {"notes": ["Part of Pb 6p lies far down, among the s bands, which pull its lower mark down to −13.1 eV, and can pull its centre too, which comes out at −4.74 eV, so neither is given as a value.", "Part of Sn 5p lies far down, among the s bands, which pull its lower mark down to −12.7 eV, and can pull its centre too, which comes out at −4.59 eV, so neither is given as a value.", "The highest energy at which Rb 4p holds most of the states is −11.55 eV, and the next band begins 2.90 eV above that.", "The remaining notes are on the crystal's structure and ground state.", "Spin–orbit coupling narrows the gap in r²SCAN+rVV10 little, if at all. In our tests on such compounds of Pb, Bi or Po, that gap was typically 20 to 30% narrower than HSE06's, which may itself be too wide."]}, "run_times": {"this_property": ["Our DFT code, r²SCAN+rVV10 single point with density of states (9 atoms, 196 k-points, 1,568-point k-mesh for the density of states): 72 s on 16 vCPUs (Intel Xeon)."]}}